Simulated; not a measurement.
{"formula": "Rb2KRhF6", "space_group": "Fm-3m", "property": "elastic stiffness", "method": {"name": "r²SCAN, from the stresses under strains of about 1% with the atoms relaxed, at 0 K", "program": "dft", "known_error": "In our tests of r²SCAN on semiconductors and insulators without moments, the bulk modulus was typically 6% from the measured one (167 crystals), and the shear modulus 4%, mostly too high (57)."}, "notes": ["The constants are the independent ones, in Voigt's notation.", "The first three moduli are a polycrystal's, as Hill's means of Reuss's and Voigt's bounds, and they give the sound speeds and the Debye temperature. The hydrostatic bulk modulus is a single crystal's, in the limit of zero pressure. The minimum conductivity is Cahill's estimate of what vibrations alone would carry in the same solid fully disordered, at high temperature, and isn't the crystal's.", "An elastically stable crystal can still have unstable vibrations.", "The remaining notes are on the crystal's structure and ground state.", "In our tests on compounds of Rh, Ir, Pd, Pt or Au with oxygen or a halogen, the gap in r²SCAN was typically 30 to 50% narrower than HSE06's, which may itself be too wide."], "caution": "Some of these results are doubtful; see the notes after them.", "structure": {"cell": {"a": 8.902}, "sites": [["Rb", "8c", 0.25, 0.25, 0.25], ["K", "4a", 0, 0, 0], ["Rh", "4b", 0.5, 0.5, 0.5], ["F", "24e", 0.2776, 0, 0]], "relaxed_in": "r²SCAN", "starting_structure": "a measured one from the Crystallography Open Database"}, "values": {"bulk_modulus_GPa": 42.6, "shear_modulus_GPa": 16.7, "young_modulus_GPa": 44.4, "poisson_ratio": 0.33, "elastically_stable": true, "elastic_constants_GPa": {"C11": 101, "C12": 13.5, "C44": 7.6}, "density_g_per_cm3": 4.02, "hydrostatic_bulk_modulus_GPa": 42.6, "bulk_modulus_bounds_GPa": [42.6, 42.6], "shear_modulus_bounds_GPa": [11.4, 22.0], "universal_anisotropy_index": 4.6, "bulk_over_shear_modulus": 2.55, "young_moduli_along_x_y_z_GPa": [97.6, 97.6, 97.6], "linear_compressibilities_along_x_y_z_per_TPa": [7.82, 7.82, 7.82], "longitudinal_sound_speed_km_per_s": 4.02, "transverse_sound_speed_km_per_s": 2.04, "mean_sound_speed_km_per_s": 2.29, "debye_temperature_K": 262, "minimum_lattice_thermal_conductivity_W_per_m_K": 0.67}, "measured": ["Measured: density 4.01 g/cm³ (elpasolite, powder)."], "ground_state": {"method": "r²SCAN", "program": "dft", "energy_above_hull_meV_per_atom": 0, "magnetic_order": "none"}, "notes_on_the_results": {"notes": ["The crystal is so anisotropic that its polycrystal's shear modulus, and what follows from that, is only a rough guide."]}, "run_times": {"this_property": ["r²SCAN relaxation in a fixed cell for the elastic constants, 3 runs (10 atoms, 5×5×5 k-mesh): from 7 s (1 step) to 23 s (4 steps) on 4 vCPUs (AMD EPYC), summing to 51 s."]}}